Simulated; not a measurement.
{"formula": "Ti2Ta5Nb", "space_group": "I4/mmm", "property": "magnetic ground state among collinear orders", "method": {"name": "r²SCAN", "program": "dft", "known_error": "On metals with no moment on V to Ni or in an f shell in our tests, it told rightly whether a magnet has a net moment or is an antiferromagnet in 4 of 7, gave moments to 7 of 18 that have no magnetic order, and made weak magnets' moments several times too large. Its competing phases and elements may have used any of our builds. Put on one zero, their energies agreed within 0.13 meV per atom in nine of ten, but about one magnetic run in fifty ended in another state."}, "notes": ["The moments are spins alone, and a site's is that within a sphere whose radius is about 0.4 of its atom's shortest bond.", "A label such as Ta1 counts that element's sites, in the structure's order.", "The values with spin–orbit coupling rest on a further run, with no atom moved and the spins started along c. All the others leave it out.", "r²SCAN can give a metal moments that are too large, or that the real one lacks, and can choose the wrong order."], "caution": "Some of these results are doubtful; see the notes after them.", "values": {"magnetic_order": "antiferromagnetic", "kind_of_order_is_decided_in_this_method": true, "net_moment_μB_per_formula_unit": 0.0, "site_moments_μB": {"Ti": [0.65, -0.65], "Ta1": [0.19, -0.19], "Nb": [0.19, -0.19]}, "with_spin_orbit": {"sizes_of_spin_moments_μB": {"Ti": 0.55, "Ta": {"from": 0.0, "to": 0.15}, "Nb": 0.16}}, "without_it_on_the_same_k_points": {"sizes_of_spin_moments_μB": {"Ti": 0.6, "Ta": {"from": 0.0, "to": 0.17}, "Nb": 0.18}}, "list_of_orders": [{"order": "the ground state's order (spins opposed in all of the Ti–Ti pairs at 3.28 Å and none at 4.65 Å)", "energy_meV_per_magnetic_atom": -9.8}, {"order": "spins opposed in all of the Ti–Ti pairs at 3.28 Å and half at 4.65 Å", "energy_meV_per_magnetic_atom": -6.4}, {"order": "parallel spins (0.1 μB on Ti)", "energy_meV_per_magnetic_atom": 0}, {"order": "spins opposed in all of the Ti–Ti pairs at 3.28 Å and all at 4.65 Å (0.5 μB on Ti)", "energy_meV_per_magnetic_atom": 2.4}]}, "structure": {"cell": {"a": 6.587, "c": 6.572}, "sites": [["Ti", "4c", 0, 0.5, 0], ["Ta", "2a", 0, 0, 0], ["Ta", "8f", 0.25, 0.25, 0.25], ["Nb", "2b", 0, 0, 0.5]], "relaxed_in": "r²SCAN", "starting_structure": "a calculated one from the Alexandria database"}, "ground_state": {"method": "r²SCAN", "program": "dft", "energy_above_hull_meV_per_atom": 61}, "notes_on_the_results": {"notes": ["By their coarse meshes of k-points, the list's energies can be several meV off.", "Spins are opposed in all of the Ti–Ti pairs at 3.29 Å and in none at 4.66 Å. The spins form alternating (001) layers, 3.3 Å apart.", "This is the lowest state found from 12 collinear starts. The list's distances and energies, per Ti, are from rougher runs with fewer k-points, on the structure relaxed from parallel spins. With the two compared states relaxed and with the full k-points, this state lies 11.4 meV per Ti below parallel spins. The list leaves out the state without moments, which lies at +3.5."]}}